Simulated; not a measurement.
{"formula": "LuBiO3", "space_group": "C2/c", "property": "quasiparticle band gap", "method": {"name": "G₀W₀ from r²SCAN with the DFT code's correction for the incomplete basis and the self-energy's off-diagonal terms, without phonons or spin–orbit coupling, but for the values that name the coupling", "program": "The DFT code, with the basis correction and the off-diagonal terms from", "known_error": "In our tests on 3 compounds of Lu, G₀W₀ from r²SCAN with the basis correction and the self-energy's diagonal alone was 0.5 eV (8%) wider than the one measured band gap, of 5.79 eV. It lay from 0 to 0.12 eV below the 2 measured optical gaps, which excitons can lower, and differed from them by 4% in the median. Spin–orbit coupling was included in 2 of those tests. This record also has the off-diagonal terms, which usually narrow the gaps of Lu's oxides. With them and with spin–orbit coupling, in one compound of Lu, G₀W₀ from r²SCAN was 0.1 eV (1%) wider than the one measured band gap, of 5.79 eV. In our tests on nine simple compounds of Tl, Pb or Bi, with an extrapolated basis, G₀W₀ from r²SCAN was 0.3 eV too wide on average with spin–orbit coupling."}, "notes": ["For the gap with spin–orbit coupling, each band edge is moved as the coupling moves it in r²SCAN.", "r²SCAN puts lutetium's filled 4f level too high, so the change that the coupling makes there may be far too large.", "Excitons absorb light below this gap: by some tens of meV in a covalent semiconductor, by up to several tenths of an eV in an oxide, and by 1 to 4 eV where molecular ions or separate groups, such as NO₂⁻ or VO₄³⁻, hold them.", "Coordinates of k are in the reciprocal axes of the conventional cell."], "caution": "Some of these results are doubtful; see the notes after them.", "structure": {"cell": {"a": 10.25, "b": 6.096, "c": 10.459, "beta": 108.45}, "sites": [["Lu", "4c", 0.25, 0.25, 0], ["Lu", "4e", 0, 0.2497, 0.25], ["Bi", "8f", 0.1362, 0.1689, 0.6347], ["O", "8f", 0.0774, 0.1713, 0.0792], ["O", "8f", 0.1489, 0.0356, 0.8274], ["O", "8f", 0.1673, 0.4593, 0.368]], "relaxed_in": "r²SCAN", "starting_structure": "a calculated one from the Alexandria database"}, "values": {"band_gap_eV": 4.59, "gap_type": "indirect", "valence_top_at": "zone-boundary point k = (0.5, 0.5, −0.5)", "conduction_bottom_at": "zone-boundary point k = (1, 0, 0)", "least_direct_gap_eV": 4.75, "least_direct_gap_at": "zone-boundary point k = (1, 0, 0)", "numerical_error_eV": 0.25, "quasiparticle_weight_at_valence_top": 0.77, "quasiparticle_weight_at_conduction_bottom": 0.82, "gap_between_the_same_states_in_r²SCAN_eV": 3.33, "gap_between_the_same_states_with_bare_exchange_eV": 11.6, "band_gap_with_spin_orbit_eV": 4.28, "least_direct_gap_with_spin_orbit_eV": 4.39}, "ground_state": {"method": "r²SCAN", "program": "dft", "energy_above_hull_meV_per_atom": 31, "band_gap_eV": 3.33, "band_gap_with_spin_orbit_eV": 3.02, "magnetic_order": "none"}, "notes_on_the_results": {"notes": ["In r²SCAN the valence-band top is at a point near k = (0.65, 0.14, −0.44), where G₀W₀'s band is too near its own top to tell which is higher.", "On 24 k-points, with the screening and the empty bands cut off at 100 eV, G₀W₀'s gap is an unconverged 4.35 eV between the two states that form the edges with the basis correction, but before the bands mix. Extrapolating the mesh, from 9 and 24 points, changes that by 0.00 eV. The DFT code's own correction for the incomplete basis, taken from two further runs on that finer mesh, one without it and one with it and with the program's own choice of bands and screening cutoff, changes it by +0.41 eV. The self-energy's off-diagonal terms, which let the bands mix, are from one more run on that mesh, and change the gap by −0.17 eV. The numerical error is about ±0.25 eV, mostly from the basis. The basis's share of that error isn't measured for this crystal, but is taken as 40% of the correction, and at least 0.25 eV. That of the mixing isn't estimated, and is left out.", "Where r²SCAN mixes Lu's filled 4f levels into the valence top, the off-diagonal terms can undo part of that and raise the top, though no second code has checked by how much.", "The weights Z, the gaps between the same states and any remark on the bands' order are for the states before they mix.", "The compact f levels of Lu converge very slowly with the basis in GW, so where they form a band edge, the gap rests on the DFT code's correction for that basis, and may be off by a few tenths of an eV. Its accuracy isn't established for Lu, where the error may be larger.", "The quasiparticle equation is linearised, but for the off-diagonal terms' effect, which is the difference between its roots with and without them. The weights Z are from the runs without the basis correction.", "The DFT code gives the quasiparticle levels and their correction for the basis, and our own scripts extrapolate them in k-points and interpolate them onto a denser mesh of k-points.", "The remaining notes are on the crystal's structure and ground state.", "The crystal's relaxation began in space group Cc with 20 atoms in the primitive cell, and ended within 0.03 Å of the higher symmetry of space group C2/c."]}, "run_times": {"this_property": ["G₀W₀@r²SCAN quasiparticle energies with their ground state, 2 runs (20 atoms, 820 bands, 100 eV screening cutoff): 55 s (9 k-points) and 4.4 min (24 k-points) on 16 vCPUs (Intel Xeon).", "r²SCAN single point with band energies, 2 runs (20 atoms, 32 k-points): 22 s (bands at 8 k-points) and 30 s (bands at 2 k-points) on 4 vCPUs (Intel Xeon).", "G₀W₀@r²SCAN quasiparticle energies without the basis correction, with their ground state (20 atoms, 24 k-points, 820 bands, 100 eV screening cutoff): 9.5 min on 4 vCPUs (Intel Xeon).", "G₀W₀@r²SCAN quasiparticle energies with the basis correction, with their ground state (20 atoms, 24 k-points, 571 bands, 100 eV screening cutoff): 8.4 min on 4 vCPUs (Intel Xeon).", "G₀W₀@r²SCAN quasiparticle energies with the basis correction and off-diagonal terms, with their ground state (20 atoms, 24 k-points, 571 bands, 100 eV screening cutoff): 16 min on 4 vCPUs (Intel Xeon).", "r²SCAN+SOC single point with band energies (20 atoms, 32 k-points, with a search for the band edges over many further k-points): 28 s on 16 vCPUs (Intel Xeon).", "Together these used 3.9 vCPU-hours."]}}